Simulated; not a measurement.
{"formula": "TiFe7", "space_group": "Im-3m", "property": "magnetic moments under pressure", "method": {"name": "r²SCAN, from cells of slightly less and more volume with the shape and atoms relaxed, at 0 K", "program": "dft", "known_error": "In our tests of r²SCAN on three strongly magnetic metals, the net moment's fall with pressure was within 12% of the measured one in two of them, but three times too small in YFe₂, and in 29 crystals whose d ln m/d ln V was 1 or more, another meta-GGA found no magnetic order in half, and typically differed by a factor of two in the rest."}, "notes": ["The remaining notes are on the crystal's structure and ground state.", "r²SCAN puts the magnetic metals Cr, Fe and Co too low in energy beside many of their compounds, so one that has been made can seem unstable, most of all where that element is among its competing phases.", "r²SCAN can give a metal moments that are too large, or that the real one lacks, and can choose the wrong order."], "values": {"log_moment_slope_with_log_volume": 0.89, "hydrostatic_bulk_modulus_GPa": 156}, "structure": {"cell": {"a": 5.771}, "sites": [["Ti", "2a", 0, 0, 0], ["Fe", "6b", 0, 0.5, 0.5], ["Fe", "8c", 0.25, 0.25, 0.25]], "relaxed_in": "r²SCAN", "starting_structure": "a calculated one, made by putting other elements into a structure from the Materials Project or the Crystallography Open Database and relaxing it with the learned potential PET-OMat"}, "ground_state": {"method": "r²SCAN", "program": "dft", "energy_above_hull_meV_per_atom": 25, "magnetic_order": "ferrimagnetic"}, "notes_on_the_results": {"notes": ["With 2% less and more volume (steps of 0.02 in ln V), and the shape and atoms relaxed, in the same magnetic order, the pressure changes by +3.53 and −2.69 GPa, which is a bulk modulus of 156 GPa.", "The integral of the spin density's size, which is 2.62 μB per atom, changes by −1.51% when squeezed and by +2.05% when stretched, so d ln m/d ln V is 0.89. The net moment changes by −0.130 and +0.302 μB per formula unit."]}, "run_times": {"this_property": ["r²SCAN relaxation in a fixed cell, 3 runs (8 atoms, 10×10×10 k-mesh, spin-polarised, 1 step): 4 to 10 s each on 16 vCPUs, summing to 22 s."]}}